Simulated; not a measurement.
{"formula": "Li3NpAs2", "space_group": "P-3m1", "property": "band gap", "method": {"name": "HSE06, without phonons or spin–orbit coupling", "program": "dft"}, "notes": ["The run keeps the crystal's symmetry, so it could miss a gap that needs orbitals or charges to order.", "HSE06 exaggerates a metal's splitting of the spins, and can make a half-metal of one that really has no such gap, or no moments.", "The remaining notes are on the crystal's structure and ground state.", "A partly filled 5f shell has several states in r²SCAN, and a calculation can end in one that is up to 0.1 eV per atom above the lowest, with another gap and another ranking of the magnetic orders. In our tests, r²SCAN's volumes for metals with moments on uranium, plutonium or americium ran from 6% too small to 15% too large.", "The ground state's moments on neptunium are the spins alone, without the orbital moments that spin–orbit coupling brings. The real moments on neptunium, and their order, may be quite different, and in many such metals they vanish.", "DFT can miss strong correlation in the 5f bands of neptunium, so the real states at the Fermi level may be quite different.", "r²SCAN can give a metal moments that are too large, or that the real one lacks, and can choose the wrong order."], "caution": "Some of these results are doubtful; see the notes after them.", "structure": {"cell": {"a": 4.272, "c": 6.888}, "sites": [["Li", "1a", 0, 0, 0], ["Li", "2d", "1/3", "2/3", 0.1435], ["Np", "1b", 0, 0, 0.5], ["As", "2d", "1/3", "2/3", 0.7545]], "relaxed_in": "r²SCAN", "starting_structure": "a calculated one from the Open Quantum Materials Database"}, "values": {"band_gap_eV": 0.0, "gap_of_one_spin_eV": 1.44}, "ground_state": {"method": "r²SCAN", "program": "dft", "energy_above_hull_meV_per_atom": 0, "band_gap_eV": 0.0, "band_gap_with_spin_orbit_eV": 0.0, "magnetic_order": "ferromagnetic", "kind_of_order_is_decided_in_this_method": false}, "notes_on_the_results": {"notes": ["The valence and conduction bands overlap, by at least 0.52 eV.", "It is a half-metal in HSE06: the minority spin has a gap of 1.44 eV, with the Fermi level about 1.0 eV above the gap's lower edge.", "In r²SCAN it is a half-metal too.", "The remaining notes are on the crystal's structure and ground state.", "The magnetic order is undecided, since the lowest states are too close to rank with confidence."], "on_the_method": {"known_error": "In our tests HSE06 and r²SCAN disagreed on which magnets are half-metals, as on Co₂MnSi and Co₂FeSi, and we have no test of one spin's gap against measurement."}}, "run_times": {"this_property": ["HSE06 single point with band energies, 2 runs (6 atoms, 196 k-points, bands at 8 k-points, spin-polarised): 1.9 to 3.4 min each on 16 vCPUs.", "PBEsol+U single point, 5 runs (6 atoms, 36 k-points, spin-polarised): 6 to 66 s each on 4 vCPUs (Intel Xeon), summing to 2.3 min.", "PBEsol+U search for the lowest filling of the orbitals (6 atoms, 36 k-points, spin-polarised, light settings): 14 s on 4 vCPUs (Intel Xeon).", "Together these used 94 vCPU-minutes."]}}